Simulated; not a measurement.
{"formula": "Y3Mg4Pt4", "space_group": "Immm", "property": "orbital make-up of the electronic states", "method": {"name": "r²SCAN, with Löwdin's projections of the states", "program": "our DFT code", "known_error": "In our tests on 61 crystals, our DFT code and VASP agreed within 0.05 eV on a centre and 1 point on a share nine times in ten, but another choice of orbitals often changes a share by 10 to 60% of itself, and typically moves a centre by 0.1 eV, or by 0.3 for an early metal's d and 0.7 for a metal's p."}, "notes": ["Our DFT code projects the states on free atoms' orbitals, made orthogonal by Löwdin's method, and our own script averages over energy, so counts and shares are approximate.", "A shell's centre is the mean energy of the middle 80% of its filled states, over all its element's atoms, and its marks are the means around their 10% and 90% points. Its count includes its share of the bonds, so a formally empty shell has one too.", "Energies are from the Fermi level, and states are counted down to −12 eV, or −17 for Y 4d. A shell may have gaps between its marks, so its centre is a mean and needn't be a level. Weight in a distant band can pull a mark far out, and the centre too.", "Densities of states are of both spins, and are converged to about 5%, except beside narrow peaks and in dips. Those at the Fermi level are averaged over about 0.1 eV, so beside a steep edge they take in its tail.", "The d shell of Y is wide enough to take in part of the neighbours' states, so its weight in the filled states and at the Fermi level can be too high.", "These states are calculated without spin–orbit coupling, which would split Pt 5d."], "caution": "Some of these results are doubtful; see the notes after them.", "structure": {"cell": {"a": 3.878, "b": 7.956, "c": 14.805}, "sites": [["Y", "2a", 0, 0, 0], ["Y", "4j", 0.5, 0, 0.3871], ["Mg", "8l", 0, 0.3082, 0.327], ["Pt", "4h", 0, 0.201, 0.5], ["Pt", "4i", 0, 0, 0.2377]], "relaxed_in": "r²SCAN", "starting_structure": "a calculated one from the Alexandria database"}, "values": {"filled_shells": {"Y 4d": {"electrons_per_atom": 2.1, "centre_eV": -2.63, "lower_mark_eV": -4.7, "upper_mark_eV": -0.3}, "Pt 5d": {"electrons_per_atom": 9.3, "centre_eV": -3.42, "lower_mark_eV": -4.2, "upper_mark_eV": -2.6}}, "states_at_the_fermi_level_per_eV_per_atom": 0.46, "mean_states_per_eV_per_atom_in_ranges_from_the_fermi_level": {"−1.5 to 0 eV": 0.38, "−0.3 to 0 eV": 0.54, "0 to 0.3 eV": 0.46, "0 to 1.5 eV": 0.55}, "shares_at_the_fermi_level_percent": {"Y 4d": 45, "Pt 5d": 10, "the rest": 44}, "states_at_the_fermi_level_per_eV_per_atom_of_its_element": {"Y 4d": 0.77, "Pt 5d": 0.13}}, "ground_state": {"method": "r²SCAN", "program": "our DFT code", "energy_above_hull_meV_per_atom": 39, "magnetic_order": "none"}, "repeats": [{"of": "the analysis of the shells", "report": ["Our own script projected VASP's r²SCAN states of our DFT code's structure on free atoms' orbitals, made orthogonal by Löwdin's method, so counts and shares are approximate.", "Filled states per atom, of the shells that this analysis covers, with their centre, and in brackets their mean energies around the 10% and the 90% mark: Y 4d, 2.1 electrons at −2.62 eV (−4.71 to −0.26); Pt 5d, 9.3 electrons at −3.42 eV (−4.22 to −2.55).", "Energies are from the Fermi level, and states are counted down to −12 eV, or −17 for Y 4d. A shell may have gaps between its marks, and a little weight in a distant band can pull either one far out. The d shell of Y is wide enough to take in part of its neighbours' states, so its count can be too high."]}, {"of": "the analysis of the Fermi level", "report": ["Our own script projected VASP's r²SCAN states of our DFT code's structure on free atoms' orbitals, made orthogonal by Löwdin's method, so counts and shares are approximate.", "States at the Fermi level, per eV and per atom of each element: Y 4d 0.758 and Pt 5d 0.130. So the states there are 45% Y 4d, 10% Pt 5d and 44% in other orbitals. The d shell of Y is wide enough to take in part of its neighbours' states, so its share can be too high.", "All the states, of both spins, per eV and atom: 0.455 at the Fermi level. Below it they average 0.544 over 0.3 eV and 0.379 over 1.5 eV, and above it 0.465 and 0.544.", "Within 1.5 eV of the Fermi level, and averaged over about 0.1 eV, that density is highest (0.70) at +0.70 eV. It is lowest (0.29) at −0.90 eV."]}], "notes_on_the_results": {"notes": ["Within 1.5 eV of the Fermi level the density of states, per eV and atom and averaged over about 0.1 eV, is highest (0.70) at +0.70 eV. Within 1.5 eV of the Fermi level it is lowest (0.29) at −0.90 eV.", "The rest of the states lies in shells that aren't named, such as most elements' outer s, or in no orbital, as between the atoms. At the Fermi level it is so large that the named shells are a poor description. Most metals' empty p shells aren't projected on, so their neighbours' counts and shares take in part of that weight."]}, "run_times": {"this_property": ["Our DFT code, r²SCAN single point with density of states (11 atoms, 10×10×10 k-mesh, 18×18×18 k-mesh for the density of states): 98 s on 16 vCPUs (AMD EPYC)."]}}